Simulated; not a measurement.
{"material": "amorphous Ge₁₄Sb₆Te₈₀", "family": "selector and phase-change alloys", "design": {"base": "Te", "second": "Sb", "second_percent": 6, "third": "Ge", "third_percent": 14, "fourth": null, "fourth_percent": 0}, "nominal_atomic_percent": {"Ge": 14.0, "Sb": 6.0, "Te": 80.0}, "method": "One cell of this glass, which learned potentials quenched from the melt and DFT then relaxed. One cell's values scatter about the glass's. The melts were cooled under a load, which was chosen to bring six trial glasses near their measured densities. So fast a quench leaves more disorder than a real glass has, and the composition may really crystallise or unmix. VASP then calculated the cells in r²SCAN+rVV10 at one k-point, without spin. A cell counts as relaxed if no force is over 0.15 eV/Å. A learned potential proposes how the ions follow a strain or a field, and directions in which it slides are pinned. That can leave one cell's modulus a fifth too high. The moduli are Voigt's averages, an upper bound. Neighbours are counted within 0.4 Å of the sum of their covalent radii but not across four-membered rings, and their means are over the atoms. The mean bond length averages each kind of bond's median. The formation energy is from the elements' crystals and molecules, whose runs had their own cutoff and k-meshes, with no correction. The electrons' responses are plain r²SCAN's. The spectrum is of independent electrons on a finer mesh, with the empty bands raised by HSE06's shift. Tauc's line is fitted where α is 100,000 to 400,000 per cm. The index is at 1550 nm, from that spectrum alone. The index leaves out the defects' absorption, below the Tauc gap or under 0.25 eV in r²SCAN. A nearly gapless cell's index can be a fifth from the others'.", "check_against_measurements": {"summary": "Against measurements on chalcogenide films and glasses, this method's mean error, and its root-mean-square error in a change, were: density 3% low and 4% (32 cases, and 1 with no value); Young's modulus 14% low and 20% (32 cases); index 7% high and 11% (18 cases); dielectric constant κ 4% high and 24% (8 cases, and 2 with no value); Tauc gap 22% low and 29% (27 cases). Over amorphous materials of all sorts, they were 1% high and 2% for 50 bond lengths, and 1% high and 13% for 53 coordination numbers. Between like materials the Tauc gap did no better than predicting no change. There were too few cases to judge dielectric constant κ. No formation energy or thermal conductivity was compared.", "properties": {"density": {"bar": "met", "least_change_taken_as_resolved": "10%"}, "Young's modulus": {"bar": "missed, with an error in a change of 20%, against a bar of 13% and 44% for predicting no change", "least_change_taken_as_resolved": "22%"}, "refractive index": {"bar": "missed, with an error in a change of 11%, against a bar of 3.5% and 22% for predicting no change", "least_change_taken_as_resolved": "13%"}, "mean bond length": {"bar": "missed, with an error in a change of 2.7% among films, against a bar of 2% and 22% for predicting no change", "least_change_taken_as_resolved": "4%"}, "mean coordination number": {"bar": "missed, with an error in a change of 13% (15% among films), against a bar of 10% and 69% for predicting no change", "least_change_taken_as_resolved": "17%"}}, "failed": {"Tauc gap, between like materials": "an error in a change of 29%, against a bar of 9% and 24% for predicting no change"}}, "atoms_in_the_cell": {"Ge": 14, "Sb": 6, "Te": 80}, "density_g_per_cm3": 5.565, "youngs_modulus_gpa": 18.769, "mean_coordination": 2.48, "mean_bond_length_angstrom": 2.767, "formation_energy_ev_per_atom": 0.076, "refractive_index": 4.877, "tauc_gap_ev": 0.591, "bulk_modulus_gpa": 16.647, "shear_modulus_gpa": 7.152, "hse06_gap_between_levels_at_gamma_ev": 0.497, "failures": ["It gave no response to a field. Its gap in r²SCAN is under 0.25 eV, which is too narrow for a finite field."], "structure_from_the_learned_potential": {"cubic_cell_side_angstrom": 15.081, "positions_angstrom": {"Ge": [[12.279, 4.561, 11.862], [14.846, 2.654, 9.997], [13.743, 0.26, 6.992], [2.887, 8.671, 6.835], [1.205, 11.566, 9.512], [4.379, 10.199, 9.657], [1.457, 6.358, 4.453], [10.121, 10.215, 3.647], [1.44, 7.087, 0.757], [11.712, 2.423, 2.901], [8.988, 7.682, 11.199], [1.718, 4.754, 7.779], [11.792, 8.129, 8.939], [13.157, 12.005, 5.034]], "Sb": [[5.433, 0.824, 12.04], [7.983, 1.972, 1.539], [4.726, 5.194, 5.335], [7.025, 11.709, 12.559], [10.83, 5.31, 0.972], [3.904, 12.903, 6.658]], "Te": [[1.577, 11.293, 6.613], [14.91, 13.946, 4.477], [0.854, 11.905, 12.683], [9.379, 0.431, 10.048], [2.782, 9.316, 0.715], [7.33, 13.115, 4.342], [4.158, 6.219, 7.915], [1.399, 0.627, 10.476], [1.573, 13.497, 0.923], [8.278, 5.704, 9.175], [3.695, 3.919, 11.193], [10.109, 2.754, 6.449], [5.284, 9.975, 7.24], [9.751, 3.736, 12.573], [8.109, 15.065, 12.635], [4.514, 12.508, 3.858], [7.794, 14.145, 0.967], [5.134, 2.019, 14.587], [13.78, 0.169, 13.392], [4.301, 13.171, 13.352], [7.865, 12.535, 7.126], [5.239, 5.89, 14.568], [3.708, 12.707, 10.048], [3.405, 8.036, 4.108], [3.45, 1.863, 8.41], [7.094, 14.735, 8.617], [11.788, 4.905, 3.627], [4.92, 14.554, 0.686], [13.748, 13.892, 0.964], [2.236, 3.888, 4.837], [10.614, 4.333, 8.975], [10.885, 12.686, 3.928], [8.708, 6.079, 13.607], [13.907, 9.72, 4.003], [8.138, 4.936, 4.711], [14.871, 7.06, 13.727], [2.175, 8.81, 9.817], [12.472, 6.009, 7.539], [13.503, 4.589, 14.401], [0.66, 5.002, 10.53], [11.039, 13.928, 12.892], [2.928, 4.953, 0.7], [10.039, 9.751, 1.036], [9.411, 9.294, 8.642], [9.599, 10.315, 12.729], [12.686, 1.852, 11.2], [1.212, 1.51, 13.861], [10.8, 13.692, 0.53], [5.593, 2.076, 3.147], [2.326, 0.357, 6.38], [12.544, 8.065, 0.111], [2.339, 9.518, 13.001], [13.799, 1.825, 4.294], [10.019, 11.511, 10.254], [14.523, 14.02, 9.35], [14.759, 6.582, 2.593], [6.075, 10.89, 0.018], [13.763, 9.858, 8.584], [8.506, 7.505, 5.896], [11.0, 0.27, 7.319], [13.317, 11.089, 12.862], [11.154, 2.49, 0.299], [13.436, 10.768, 0.555], [9.584, 1.232, 3.85], [14.265, 2.831, 7.489], [11.554, 8.485, 4.947], [5.777, 3.188, 7.177], [7.517, 8.59, 0.726], [6.439, 3.291, 11.063], [7.722, 9.902, 4.592], [6.133, 9.272, 11.339], [8.009, 5.234, 1.952], [12.349, 11.992, 7.581], [1.469, 11.845, 3.263], [6.398, 0.944, 5.579], [4.231, 6.519, 12.064], [2.108, 0.643, 2.625], [0.34, 2.302, 1.307], [0.357, 7.012, 6.735], [11.722, 7.559, 11.448]]}}, "structure_relaxed_by_dft": {"cubic_cell_side_angstrom": 15.28, "positions_angstrom": {"Ge": [[12.402, 4.691, 11.801], [15.046, 2.646, 10.014], [13.828, 0.205, 7.404], [2.878, 8.683, 6.725], [1.225, 11.588, 9.25], [4.352, 10.303, 9.571], [1.47, 6.435, 4.395], [10.394, 10.358, 3.764], [1.348, 7.259, 0.52], [11.906, 1.946, 2.62], [8.918, 7.671, 11.406], [1.585, 4.886, 7.767], [11.807, 8.205, 9.111], [13.3, 12.204, 5.255]], "Sb": [[5.468, 0.623, 12.775], [8.154, 2.188, 1.724], [4.748, 5.18, 5.336], [6.792, 11.633, 12.729], [11.343, 5.289, 0.982], [4.03, 13.151, 6.676]], "Te": [[1.65, 11.624, 6.504], [15.036, 14.285, 5.278], [0.667, 12.198, 12.762], [9.164, 0.348, 10.548], [2.539, 9.57, 0.47], [7.512, 13.243, 4.75], [4.038, 6.315, 7.897], [1.352, 0.559, 10.503], [1.465, 14.076, 0.861], [8.232, 5.571, 9.583], [3.945, 3.614, 11.272], [10.351, 2.577, 6.457], [5.263, 10.044, 7.142], [9.979, 3.828, 12.804], [8.132, 14.856, 13.1], [4.637, 12.717, 3.844], [7.957, 14.488, 1.133], [5.388, 2.262, 15.076], [14.012, 0.295, 13.56], [4.346, 13.39, 14.602], [8.028, 12.642, 7.428], [5.241, 6.25, 14.399], [3.609, 12.77, 10.071], [3.62, 7.881, 4.087], [3.41, 1.905, 8.459], [7.061, 14.89, 8.826], [12.373, 4.378, 3.49], [5.114, 15.155, 1.448], [13.895, 14.137, 1.05], [2.208, 3.928, 4.719], [10.658, 4.379, 9.211], [11.082, 12.865, 4.069], [8.985, 6.216, 13.939], [14.326, 10.111, 4.04], [8.318, 5.11, 4.911], [14.785, 7.327, 13.862], [2.132, 8.942, 9.741], [12.202, 6.081, 7.587], [13.753, 4.765, 14.402], [0.664, 5.007, 10.476], [11.407, 13.777, 13.057], [2.915, 5.176, 0.165], [10.208, 10.242, 1.101], [9.434, 9.357, 8.796], [9.347, 10.383, 12.927], [12.89, 1.902, 11.303], [1.172, 1.695, 13.867], [10.94, 14.165, 0.436], [5.82, 2.238, 3.478], [2.673, 0.429, 6.233], [12.444, 8.47, 0.155], [2.164, 9.82, 13.013], [14.028, 1.494, 4.15], [9.941, 11.554, 10.483], [14.611, 14.097, 9.526], [15.013, 6.942, 2.539], [6.122, 11.023, 0.114], [13.839, 9.929, 8.88], [9.211, 7.59, 5.916], [11.181, 0.138, 7.499], [13.386, 11.284, 13.322], [11.12, 2.515, 0.016], [13.669, 11.148, 0.853], [9.783, 1.156, 4.009], [14.577, 2.688, 7.429], [12.023, 8.59, 4.845], [5.757, 3.24, 7.397], [7.915, 8.757, 0.592], [6.574, 2.643, 11.131], [8.055, 9.975, 4.855], [6.034, 9.251, 11.267], [8.394, 5.332, 2.169], [12.439, 12.035, 7.781], [1.791, 12.32, 3.003], [6.591, 0.958, 5.902], [4.676, 6.293, 11.678], [2.127, 1.008, 2.441], [0.459, 2.821, 1.05], [0.197, 7.021, 6.596], [11.667, 7.64, 11.636]]}}, "run_times": ["melt and quench on a learned NEP in LAMMPS, and an anneal on PET-MAD-S 1.6, 6 runs (100 atoms): 606 to 1,105 s each on 4 vCPUs (AMD EPYC, Intel Xeon).", "r²SCAN+rVV10 relaxation in VASP, 6 runs (100 atoms): 718 to 5,359 s each on 16 vCPUs (AMD EPYC, Intel Xeon).", "a step, with no result, 3 runs: 61 to 145 s each on 16 vCPUs (AMD EPYC, Intel Xeon).", "r²SCAN+rVV10 elastic constants in VASP, 5 runs (100 atoms): 1,335 to 2,289 s each on 16 vCPUs (AMD EPYC).", "HSE06 levels in VASP, 3 runs (100 atoms): 166 to 254 s each on 16 vCPUs (AMD EPYC, Intel Xeon).", "r²SCAN optical spectrum in VASP, 3 runs (100 atoms): 735 to 1,233 s each on 16 vCPUs (AMD EPYC)."]}